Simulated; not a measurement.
{"formula": "SbSI", "space_group": "Pnma", "property": "the electronic and static permittivities, Born charges and optical vibrations at Γ", "method": {"name": "the dielectric response, starting from the crystal as relaxed in PBEsol", "program": "our DFT code", "run_in": "PBEsol", "as_run": ["Our DFT code calculated the response to a field and the vibrations at Γ by perturbation theory in PBEsol, for the relaxed crystal."], "by_quantity": ["birefringence: PBEsol, of the electrons alone, at long wavelengths; in size", "refractive index: PBEsol, of the electrons alone, at long wavelengths"], "in_general": "Perturbation theory gives the electronic permittivity and, except in most magnets, the Born charges. Where it can't take the ground state's functional, another stands in. Harmonic vibrations give the ions' part. Against measurements, r²SCAN's electronic permittivity was typically 5% off (HSE06's 2%), at worst 31% high or 66% low, and the top frequency 3%. Across 120 crystals, r²SCAN's static permittivity was typically 4% off below 20, and 21% above. Our DFT code gives the electrons' response and force constants. A repeat uses VASP. Our own scripts take slopes where runs give only forces or Berry phases, impose symmetry and sum rules, find the modes, and apply Gonze and Lee's formulas."}, "notes": ["Our DFT code calculated the response to a field and the vibrations at Γ by perturbation theory in PBEsol, for the relaxed crystal."], "structure": {"cell": {"a": 8.462, "b": 4.038, "c": 10.173}, "sites": [["Sb", "4c", 0.1206, 0.25, 0.1249], ["S", "4c", 0.3417, 0.25, 0.4552], ["I", "4c", 0.0164, 0.25, 0.6732]], "relaxed_in": "PBEsol", "starting_structure": "a measured one from the Crystallography Open Database"}, "values": {"electronic_permittivity": 10.99, "static_permittivity": 51.4, "refractive_index": 3.316, "birefringence": 0.887, "lowest_optical_vibration_at_Γ_in_cm⁻¹": 27, "highest_vibration_at_Γ_without_the_longitudinal_shift_in_cm⁻¹": 310, "highest_vibration_at_Γ_with_the_longitudinal_shift_in_cm⁻¹": 313}, "notes_on_the_results": {"notes": ["Electronic permittivity ε∞, with the ions held: 8.29 along a, 14.19 along b and 10.51 along c, with a mean of 10.99. Well below the gap and above the vibrations, the mean gives a refractive index of 3.316, and the birefringence is 0.887.", "Born charges in e, as means over directions: Sb +4.36 (principal values +2.20, +4.00 and +6.89), S −2.21 (principal values −3.82, −2.06 and −0.75), I −2.16 (principal values −3.07, −2.73 and −0.67).", "Static permittivity, with the ions free and the cell held: 11.8 along a, 120 along b and 22.6 along c, with a mean of 51.4. Of the 40.4 that the ions add to the mean, 32.5 comes from the vibration at 51 cm⁻¹ (kinetic energy 53% Sb and 47% I). The lowest vibration that adds 0.1 or more is at 27 cm⁻¹ (52% I, 38% Sb and 10% S), and adds 0.37. The polar vibrations' mean frequency, weighted by what each adds and taken over inverse squares, is 53 cm⁻¹.", "Optical vibrations at Γ, without the longitudinal shift, run from 27 to 310 cm⁻¹, and number 33. The lowest one's kinetic energy is 52% I, 38% Sb and 10% S, and the highest one's 90% S and 10% Sb. With the field that a long polar wave brings, the highest frequency in any direction is 313 cm⁻¹, and that vibration's kinetic energy is 79% S and 21% Sb."]}, "run_times": {"this_calculation": ["Our DFT code, PBEsol DFPT Γ-point phonons, permittivity and Born charges with their ground state (12 atoms, 40 k-points, 1,152-point k-mesh for the field's response in a reduced basis): 4.8 min on 16 vCPUs (AMD EPYC)."]}}